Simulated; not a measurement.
{"title": "CHF₃ breaking the Si–N back bond of (*N)₂SiF₂, on β-Si₃N₄(0001) with 6.0 NH₂ and 6.0 NH per nm² (after 1 HF)", "sort": "cleavage of a back bond", "process": "chemical etching, by neutral molecules or atoms in a vacuum, with no ions, light or solvent", "equation": "(*N)₂SiF₂ + CHF₃(g) → (*N)SiF₃ + *N(CHF₂)", "notation": "A star marks an atom that is bound to the rest of the solid, a dot a dangling bond, and (g) one molecule or atom in the gas.", "surface": "β-Si₃N₄(0001) with 6.0 NH₂ and 6.0 NH per nm². On the reacting Si atom, F took the place of NH₂. The surface had already been through (*N)₂(*NH)SiF + HF(g) → (*N)₂SiF₂···*NH₂. Each earlier step gave the lowest such product that a search found, whatever its barrier. The reacting atom also has a dative bond to *NH₂, which the step's equation leaves out.", "molecules": ["CHF₃, trifluoromethane"], "series": [{"series": "A molecule breaks one of a surface atom's bonds (the proton's relay: none; the surface: β-Si₃N₄(0001) with 6.0 NH₂ and 6.0 NH per nm²; the site: 1; the bond: to *N (a back bond); the atom's end groups: F₂; the atom's bonds to the solid: 2; the earlier steps: 1 × HF)", "what_changes": "the etchant", "here": "CHF₃"}, {"series": "A molecule breaks one of a surface atom's bonds (the etchant: CHF₃; the proton's relay: none; the atom's end groups: F₂; the atom's bonds to the solid: 2; the earlier steps: 1 × HF; the kind of bond: one to the solid)", "what_changes": "the surface and its site", "here": "β-Si₃N₄(0001) with 6.0 NH₂ and 6.0 NH per nm²; site 1; (*N)₂SiF₂; bond to *N (a back bond)"}, {"series": "A molecule breaks one of a surface atom's bonds (the etchant: CHF₃; the proton's relay: none; the surface: β-Si₃N₄(0001) with 6.0 NH₂ and 6.0 NH per nm²; the site: 1; the atom's end groups at first: F; the kind of bond: one to the solid; the earlier steps' gas: HF)", "what_changes": "the number of earlier steps on that atom", "here": "1, (*N)₂SiF₂, bond to *N (a back bond)"}], "method": {"slab": "The slab was cut from the bulk crystal, with five atomic planes. Its lowest layers are held at the bulk's places, and their cut bonds are capped with H. Its top was annealed with the learned potential PET-MAD-S 1.6, and r²SCAN+rVV10 then chose among several forms. For this record DFT relaxed all but the 60 held atoms of the slab's 159 (Si₄₅N₆₈H₄₄F₂), in a periodic cell of 13.16 by 13.16 Å at 120° (1.50 nm²) that is 25 Å high. The cell's sides and the held atoms' places were set beforehand, with our DFT code, another plane-wave PAW code.", "dft": "Plane-wave PAW DFT in VASP 6.6.1, with a cutoff of 500 eV, the Γ point alone, Gaussian smearing of 0.01 eV and a dipole correction. Each gas is one molecule in a box, at the same cutoff. The PAW datasets are VASP's C_GW_new, F_GW_new, H_GW, N_GW_new and Si, whose projectors are applied in real space on slabs. Structures were converged on r²SCAN+rVV10's own forces, to 0.03 eV/Å unless a doubt says otherwise, by our optimiser, in which a learned potential only chooses the next point. Each energy is then a single point from a fresh start, with its total moment held at a whole number. Where a closed shell on a slab had orbitals that polarise easily, or a narrow gap, a start with opposed moments was tried too, and a triplet if that won, if the gap was narrow or, in r²SCAN+rVV10, if one atom had filled and empty levels close together. A molecule with a small gap was tried at other total moments. Other methods began from r²SCAN+rVV10's moments, and on a slab kept an open shell's total. The lowest state is given, and that search can miss a lower one. The values in HSE06-D3(BJ), rev-vdW-DF2 and RPBE are such single points on r²SCAN+rVV10's structures, and not those methods' own minima or saddles. RPBE has no dispersion term, so can put a state that dispersion binds, as it does a large adsorbed molecule, far too high. Short launches in RPBE start each run, seed its spins, and print the charges of r²SCAN+rVV10's orbitals, which they then hold still. Their energies and forces, of which VASP can warn, aren't used. HSE06's exact exchange is on VASP's coarser grid (PRECFOCK = Fast), which by an estimate puts about 1% of such cases off by 0.02 to 0.05 eV, or over 10% of a small value.", "search": "Paths were searched with the potential PET-MAD (PET-MAD-S 1.6, learned from r²SCAN without spin), with D3(BJ) added. From 2 choices of reacting atoms it relaxed 152 poses with the bonds half made, tried to climb from 2 of them to saddles, and drove the bonds from 42 other starts, and found 5 paths, repeats included. One of the lowest paths was then tried in DFT. Each saddle has a negative curvature in DFT, and was followed down on both sides. A lower path, or another reaction altogether, may exist. Any barrier between the gas and the path's start wasn't searched for in DFT. Beside those counts, a second search from 23 new starts, with another learned potential, offered DFT no further path. The lowest product was also sought by a second search, from new starts.", "zero_point_terms": "They are harmonic, from the vibrations of 15 atoms at and around the reacting bonds, with all the others held. DFT's are from central differences of 0.03 Å, which soften the turning of an X–H, so that a free H₂'s or HF's reads up to about 200i cm⁻¹. "}, "known_errors": ["Where 17 saddles from the same search were set against experiments, mostly for small molecules on silicon and metals, r²SCAN+rVV10's energy from the gas was off by 0.38 eV on average (70% of their mean size), and too low in 16. Against seven measured activation energies of eliminations from silanes, halodisilanes and germanes in the gas, r²SCAN+rVV10 with zero-point terms was off by 0.18 eV on average (8%), and missed our mark on the changes between like reactions (0.28 eV off, or about 100% of their mean size). On those molecules ωB97M-V (7%) and CCSD(T) (5%) met our marks. The highest step of one atom's removal didn't predict the measured activation energies of eight whole etches of Si and SiO₂, and missed our mark. Three of those, all by halogens or their atoms, had a stage for which no path to a stable product was found, and the other five were off by 0.8 eV on average (about 80%). These checks, and any counts of repeated searches, are from calculations in our DFT code, another code. The quickest 26 of 28 steps that were searched afresh in both codes had the same sort of outcome, though in one a search found only a part of the path. Their r²SCAN+rVV10 barriers and other energies differed by a mean 0.018 eV (under 2%), and by at most 0.05 eV but for two reaction energies (0.13 and 0.28 eV), whose searches probably found different products. The other 2 weren't compared.", "In a random 44 steps with a whole barrier, a harder search from another seed moved that by a mean 0.04 eV (3%), and lowered no highest saddle by over 0.05 eV, but in two it found only a barrier 0.3 or 0.5 eV (5 or 48%) higher. Of eight with a partial or stray path, it lowered one by 1.05 eV (75% of those barriers' mean). Of 11 with no barrier, it gave a saddle in one. ", "Energies are electronic ones, extrapolated to no smearing, with no zero-point, thermal or entropy terms and no spin–orbit coupling. They hold for this slab and coverage, and the slab's size wasn't varied for this case.", "A surface that earlier steps prepared may not be in its lowest form. "], "doubts": ["The crystal's own narrow channels run straight through the slab, to its held back."], "reacting_bonds": {"mechanism_searched": "The reacting Si atom gains F, and the N atom from which it parts gains CHF₂.", "site_and_mechanism": "directly", "bonds_to_form": ["Si85–F162", "N94–C160"], "bonds_to_break": ["F162–C160", "Si85–N94"]}, "outcome": "One saddle was found on the path.", "values": [{"quantity": "barrier", "definition": "The energy of the saddle less that of the adsorbed complex. The path itself starts 0.18 eV above the latter, and no barrier between those two was calculated.", "eV": {"r²SCAN+rVV10": 3.03, "HSE06-D3(BJ)": 3.52, "rev-vdW-DF2": 2.93, "RPBE": 3.57}, "agreement": "The slab's 3 methods with dispersion span 0.59 eV, or 19% of r²SCAN+rVV10's value.", "zero_point_term_to_add_eV": {"r²SCAN+rVV10": -0.05}}, {"quantity": "saddle's energy from the gas", "definition": "The energy of the saddle less that of the reactants apart. It's negative where the saddle lies below the gas's level.", "eV": {"r²SCAN+rVV10": 2.53, "HSE06-D3(BJ)": 3.1, "rev-vdW-DF2": 2.49, "RPBE": 3.53}, "agreement": "The slab's 3 methods with dispersion agree on the sign, and span 0.61 eV, or 24% of r²SCAN+rVV10's value. RPBE, without dispersion, has the same sign as r²SCAN+rVV10.", "zero_point_term_to_add_eV": {"r²SCAN+rVV10": -0.03}}, {"quantity": "reverse barrier", "definition": "The energy of the saddle less that of the path's end.", "eV": {"r²SCAN+rVV10": 2.52, "HSE06-D3(BJ)": 2.75, "rev-vdW-DF2": 2.28, "RPBE": 1.88}, "agreement": "The slab's 3 methods with dispersion span 0.47 eV, or 19% of r²SCAN+rVV10's value.", "zero_point_term_to_add_eV": {"r²SCAN+rVV10": -0.09}}, {"quantity": "adsorption energy", "definition": "The energy of the adsorbed complex less that of the reactants apart. It's negative where the gas binds, before it reacts. Only places near the reacting sites were searched.", "eV": {"r²SCAN+rVV10": -0.5, "HSE06-D3(BJ)": -0.42, "rev-vdW-DF2": -0.44, "RPBE": -0.04}, "agreement": "The slab's 3 methods with dispersion agree on the sign, and span 0.08 eV, or 16% of r²SCAN+rVV10's value. RPBE, without dispersion, has the same sign as r²SCAN+rVV10.", "zero_point_term_to_add_eV": {"r²SCAN+rVV10": 0.02}}, {"quantity": "reaction energy", "definition": "The energy of the path's end less that of the reactants apart. It's negative where the step releases energy. The product is the minimum in which this path ends, and may not be the lowest.", "eV": {"r²SCAN+rVV10": 0.01, "HSE06-D3(BJ)": 0.34, "rev-vdW-DF2": 0.21, "RPBE": 1.65}, "agreement": "The slab's 3 methods with dispersion agree on the sign, and span 0.33 eV.", "zero_point_term_to_add_eV": {"r²SCAN+rVV10": 0.06}}, {"quantity": "reaction energy to the lowest product found", "definition": "The same equation's energy, to the lowest product of a separate search over sites and conformers, which a learned potential proposed and DFT relaxed. No path to that product was calculated. This case's series take this value. Its route or site: directly. In it Si85 is bonded to F158, F157, F162, N79, N99 and N103; N94 is bonded to C160, Si91 and Si88; C160 is bonded to H161, F164, N94 and F163; F162 is bonded to Si85. The lowest product also has Si85–N103 formed, which its energy includes.", "eV": {"r²SCAN+rVV10": -0.25, "HSE06-D3(BJ)": 0.09, "rev-vdW-DF2": -0.04, "RPBE": 1.35}, "agreement": "The slab's 3 methods with dispersion disagree on the sign, and span 0.34 eV, or 136% of r²SCAN+rVV10's value. RPBE, without dispersion, has the opposite sign to r²SCAN+rVV10."}], "rate_constants": {"about": "log₁₀ of rates in s⁻¹ over one saddle at one site, by harmonic transition-state theory. Each takes its method's energies, and r²SCAN+rVV10's quantum vibrations of the atoms that the zero-point terms cover, with those under 50 cm⁻¹ raised to that. The spread is that of the methods with dispersion. It isn't the whole error, since tunnelling, other paths, anharmonic motion and the other atoms' entropy are left out. None is given where a barrier is too low for the theory, or from a molecule that the method binds by under 3kT. They haven't been checked against measurements, and aren't rates of growth or etching.", "tables": [{"of": "From the gas over the saddle. It's for a free site and an ideal gas at 1 Torr, and holds while adsorbed molecules mostly desorb again. None is given where they would mostly fill the site.", "rates": [{"celsius": 25, "log10_per_second": {"r²SCAN+rVV10": -42.3, "HSE06-D3(BJ)": -51.9, "rev-vdW-DF2": -41.6, "RPBE": -59.2}, "spread_in_decades": 10.3}, {"celsius": 250, "log10_per_second": {"r²SCAN+rVV10": -23.8, "HSE06-D3(BJ)": -29.3, "rev-vdW-DF2": -23.4, "RPBE": -33.4}, "spread_in_decades": 5.9}, {"celsius": 600, "log10_per_second": {"r²SCAN+rVV10": -13.7, "HSE06-D3(BJ)": -17.0, "rev-vdW-DF2": -13.5, "RPBE": -19.5}, "spread_in_decades": 3.5}]}, {"of": "From the adsorbed complex over the saddle. The molecule can desorb instead, so this doesn't rank gases by how readily they react.", "rates": [{"celsius": 25, "log10_per_second": {"r²SCAN+rVV10": -39.6, "HSE06-D3(BJ)": -47.9, "rev-vdW-DF2": -37.9, "RPBE": null}, "spread_in_decades": 10.0}, {"celsius": 250, "log10_per_second": {"r²SCAN+rVV10": -17.9, "HSE06-D3(BJ)": -22.6, "rev-vdW-DF2": -17.0, "RPBE": null}, "spread_in_decades": 5.6}, {"celsius": 600, "log10_per_second": {"r²SCAN+rVV10": -6.3, "HSE06-D3(BJ)": -9.2, "rev-vdW-DF2": -5.8, "RPBE": null}, "spread_in_decades": 3.4}]}, {"of": "Backwards from the path's end over the saddle. ", "rates": [{"celsius": 25, "log10_per_second": {"r²SCAN+rVV10": -28.1, "HSE06-D3(BJ)": -32.0, "rev-vdW-DF2": -24.1, "RPBE": -17.3}, "spread_in_decades": 7.9}, {"celsius": 250, "log10_per_second": {"r²SCAN+rVV10": -10.2, "HSE06-D3(BJ)": -12.4, "rev-vdW-DF2": -7.9, "RPBE": -4.0}, "spread_in_decades": 4.5}, {"celsius": 600, "log10_per_second": {"r²SCAN+rVV10": -0.6, "HSE06-D3(BJ)": -1.9, "rev-vdW-DF2": 0.8, "RPBE": 3.1}, "spread_in_decades": 2.7}]}]}, "states": {"about": "All of these are r²SCAN+rVV10's, unless a key names another method. An atom's number is its place in the cell, and a bonded neighbour is any atom within about 1.3 times the sum of the covalent radii, which at a saddle can be a mere contact. Energies count from the surface before the step, with any arriving gas far away. An imaginary wavenumber is from DFT's curvature along a direction that the optimiser's model gave, so its size is roughly a lower limit. Stiff vibrations are the harmonic ones above 1300 cm⁻¹, of the atoms around the reacting bonds alone. A slab's gap and edges are those of the whole thin slab at its k-points, surface states and underside included, so they aren't the material's own. Where a molecule has no bound empty level, its LUMO is a state of its box. The dipole is the whole cell's, and is positive where its positive end is on top. Bader's charges are from VASP's smooth valence density, in basins that critic2 found, and in tests lay up to 0.23 e from those of our DFT code (about 6% of Si's, and 10% of H's). ", "in_order": [{"state": "the surface before the step", "is": "a minimum", "lengths_Å": {"Si85–N94": 1.73}, "stiff_vibrations_per_cm": [1308, 1619, 2895, 3109], "bonded_neighbours_Å": {"Si85": "F157 1.67, F158 1.70, N94 1.73, N79 1.83, N99 1.89", "N94": "Si91 1.73, Si85 1.73, Si88 1.73"}, "bader_charges_e": {"Si85": 3.18, "N94": -2.31}, "gap_eV": {"r²SCAN+rVV10": 3.86, "HSE06-D3(BJ)": 4.39}, "band_edges_from_the_vacuum_eV": {"r²SCAN+rVV10": {"highest_filled": -4.59, "lowest_empty": -0.72}, "HSE06-D3(BJ)": {"highest_filled": -5.19, "lowest_empty": -0.8}}, "dipole_e_Å": 0.46}, {"state": "the arriving gas", "is": "a molecule of CHF₃", "lengths_Å": {"F162–C160": 1.34}, "stiff_vibrations_per_cm": [1368, 1372, 3106], "bonded_neighbours_Å": {"C160": "H161 1.09, F162 1.34, F164 1.34, F163 1.34", "F162": "C160 1.34"}, "bader_charges_e": {"C160": 1.88, "F162": -0.67}, "homo_lumo_gap_eV": {"r²SCAN+rVV10": 9.81, "HSE06-D3(BJ)": 10.62}}, {"state": "the adsorbed complex", "is": "a minimum off the path, the lowest that was found with the gas whole, which may lie at another site", "energy_eV": -0.5, "lengths_Å": {"F162–C160": 1.35, "H161–F157": 2.2, "H161–F158": 2.23}, "stiff_vibrations_per_cm": [1314, 1357, 1383, 1619, 2860, 3093, 3169], "bonded_neighbours_Å": {"F157": "Si85 1.67", "F158": "Si85 1.71", "C160": "H161 1.09, F163 1.34, F162 1.35, F164 1.36", "H161": "C160 1.09", "F162": "C160 1.35"}, "bader_charges_e": {"F157": -0.87, "F158": -0.86, "C160": 1.77, "H161": 0.23, "F162": -0.68, "sum over the atoms from the gas": -0.02}, "gap_eV": {"r²SCAN+rVV10": 3.97, "HSE06-D3(BJ)": 4.51}, "dipole_e_Å": 0.24}, {"state": "the path's start", "is": "a minimum", "energy_eV": -0.33, "lengths_Å": {"Si85–F162": 3.74, "N94–C160": 3.99, "F162–C160": 1.34, "Si85–N94": 1.78}}, {"state": "the saddle", "is": "a saddle", "energy_eV": 2.53, "lengths_Å": {"Si85–F162": 1.78, "N94–C160": 2.5, "F162–C160": 2.27, "Si85–N94": 1.95}, "angles_deg": {"C160–F162–Si85": 108, "N94–Si85–F162": 84, "F162–C160–N94": 63, "Si85–N94–C160": 94}, "stiff_vibrations_per_cm": [1361, 1621, 3000, 3070, 3402], "bonded_neighbours_Å": {"Si85": "F157 1.69, F158 1.70, F162 1.78, N99 1.88, N79 1.90, N94 1.95", "N94": "Si91 1.77, Si88 1.77, Si85 1.95", "C160": "H161 1.10, F163 1.29, F164 1.29", "F162": "Si85 1.78"}, "bader_charges_e": {"Si85": 3.21, "N94": -2.06, "C160": 1.45, "F162": -0.83, "sum over the atoms from the gas": -0.36}, "gap_eV": {"r²SCAN+rVV10": 1.07, "HSE06-D3(BJ)": 1.91}, "dipole_e_Å": 0.46}, {"state": "the path's end", "is": "a minimum", "energy_eV": 0.01, "lengths_Å": {"Si85–F162": 1.68, "N94–C160": 1.42, "F162–C160": 4.09, "Si85–N94": 3.56}, "stiff_vibrations_per_cm": [1381, 1389, 1565, 3042, 3279, 3424], "bonded_neighbours_Å": {"Si85": "F157 1.65, F158 1.65, F162 1.68, N79 1.85, N99 1.90, N103 2.00", "N94": "C160 1.42, Si91 1.78, Si88 1.82", "C160": "H161 1.10, F164 1.38, F163 1.39, N94 1.42", "F162": "Si85 1.68"}, "bader_charges_e": {"Si85": 3.24, "N94": -1.83, "C160": 1.5, "F162": -0.86, "sum over the atoms from the gas": -0.62}, "gap_eV": {"r²SCAN+rVV10": 4.19, "HSE06-D3(BJ)": 4.65}, "dipole_e_Å": 0.23, "other_bonds_since_the_reactants": "Si85–N103 formed"}]}, "structures": {"about": "Positions in Å of the reacting groups and the atoms that hold them, with the vacuum along +z. The minima and saddles are r²SCAN+rVV10's. The slab is periodic in its plane, so two bonded atoms may be printed a cell apart.", "the path's start": "N79 1.90 1.34 11.61; Si85 1.54 2.02 13.19; Si88 3.86 4.00 13.02; Si91 1.16 5.12 13.01; N94 2.14 3.70 13.21; N99 -0.26 2.59 12.97; N103 2.21 -1.11 12.93; F157 2.82 1.48 14.18; F158 0.72 0.87 14.16; C160 1.41 2.29 16.87; H161 1.87 1.62 16.14; F162 0.10 2.47 16.61; F163 2.00 3.51 16.82; F164 1.53 1.83 18.12", "the saddle": "N79 1.88 1.37 11.67; Si85 1.36 1.92 13.41; Si88 3.88 3.97 13.00; Si91 1.18 5.13 13.05; N94 2.16 3.70 13.34; N99 -0.33 2.61 12.96; N103 2.31 -1.18 12.91; F157 2.69 1.22 14.17; F158 0.47 0.50 13.70; C160 2.36 3.91 15.82; H161 2.84 4.79 15.38; F162 0.85 2.41 15.04; F163 1.44 4.05 16.71; F164 3.13 2.91 16.09", "the path's end": "N79 1.96 1.26 11.52; Si85 1.03 0.77 13.04; Si88 3.93 4.09 13.10; Si91 1.14 5.40 13.15; N94 2.20 4.08 13.67; N99 -0.05 2.33 12.92; N103 2.07 -0.94 12.92; F157 2.23 1.32 14.04; F158 -0.08 0.00 12.10; C160 2.11 3.85 15.07; H161 2.12 4.75 15.69; F162 0.24 0.27 14.44; F163 0.93 3.19 15.41; F164 3.11 3.04 15.55"}, "run_times": ["r²SCAN+rVV10 relaxation in VASP, with the learned potential PET-MAD choosing the steps (157 atoms): 914 s on 16 vCPUs (AMD EPYC).", "r²SCAN+rVV10 single point in VASP, after a rough start in RPBE, 16 runs (157 to 164 atoms): 270 to 4,466 s each on 32 vCPUs (AMD EPYC, Intel Xeon).", "search for the lowest product with the learned potential PET-MAD and D3(BJ), 4 runs (159 to 164 atoms): 590 to 957 s each on 16 vCPUs (AMD EPYC).", "r²SCAN+rVV10 relaxation in VASP, with the learned potential PET-MAD choosing the steps, 12 runs (157 to 164 atoms): 312 to 1,439 s each on 32 vCPUs (AMD EPYC, Intel Xeon).", "r²SCAN+rVV10 relaxation of a molecule in VASP, with the learned potential PET-MAD choosing the steps, 2 runs (2 to 5 atoms): 112 to 305 s each on 8 vCPUs (AMD EPYC).", "r²SCAN+rVV10 single point of a molecule in VASP, after a rough start in RPBE, 2 runs (2 to 5 atoms): 94 to 122 s each on 8 vCPUs (AMD EPYC).", "relaxations with the learned potential PET-MAD and D3(BJ) (159 atoms): 1,210 s on 8 vCPUs (AMD EPYC).", "search for the step's paths with the learned potential PET-MAD and D3(BJ) (164 atoms): 16,119 s on 16 vCPUs (AMD EPYC).", "starts for a second search with the learned potential PET-MAD and D3(BJ) (164 atoms): 985 s on 8 vCPUs (AMD EPYC).", "searches for saddles and their ends with a learned potential, and not DFT (164 atoms): 217 s on one shared H100.", "r²SCAN+rVV10 search for saddles and their ends in VASP, with the learned potential PET-MAD choosing the steps (164 atoms): 4,552 s on 32 vCPUs (AMD EPYC).", "first guesses at the step's saddles with the learned potential PET-MAD and D3(BJ) (164 atoms): 694 s on 16 vCPUs (AMD EPYC).", "relaxations with a learned potential, and not DFT (164 atoms): 68 s on one shared H100.", "checks of the proposed structures with the learned potential PET-MAD and D3(BJ) (164 atoms): 32 s on 8 vCPUs (Intel Xeon).", "rev-vdW-DF2 single point in VASP, after a rough start in RPBE, 5 runs (159 to 164 atoms): 230 to 782 s each on 16 vCPUs (AMD EPYC, Intel Xeon).", "RPBE single point in VASP, after a rough start in RPBE, 5 runs (159 to 164 atoms): 242 to 560 s each on 16 vCPUs (AMD EPYC, Intel Xeon).", "HSE06-D3(BJ) single point in VASP, after a rough start in RPBE, 5 runs (159 to 164 atoms): 441 to 2,309 s each on 32 vCPUs (AMD EPYC, Intel Xeon).", "rev-vdW-DF2 single point of a molecule in VASP, after a rough start in RPBE (5 atoms): 44 s on 8 vCPUs (Intel Xeon).", "RPBE single point of a molecule in VASP, after a rough start in RPBE (5 atoms): 19 s on 8 vCPUs (Intel Xeon).", "HSE06-D3(BJ) single point of a molecule in VASP, after a rough start in RPBE (5 atoms): 35 s on 8 vCPUs (Intel Xeon).", "r²SCAN+rVV10 force constants by finite differences in VASP, 4 runs (159 to 164 atoms): 5,879 to 19,363 s each on 32 vCPUs (AMD EPYC, Intel Xeon).", "r²SCAN+rVV10 force constants by finite differences in VASP (5 atoms): 660 s on 8 vCPUs (AMD EPYC)."]}